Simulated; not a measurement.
{"material": "LaAl₀.₇₅Sc₀.₂₅O₃/LaAl₀.₅Sc₀.₅O₃ on LaAl₀.₅Sc₀.₅O₃(001)", "family": "junctions of perovskite oxides", "design": {"substrate": "LaAl0.5Sc0.5O3", "face": "001", "first": "LaAl0.75Sc0.25O3", "second": "LaAl0.5Sc0.5O3"}, "junction": "LaAl₀.₇₅Sc₀.₂₅O₃/LaAl₀.₅Sc₀.₅O₃ on LaAl₀.₅Sc₀.₅O₃(001)", "structure": "perovskite", "substrate": "LaAl₀.₅Sc₀.₅O₃", "face": "(001)", "method": {"program": "dft", "version": "0.2.0 for most permittivities and relaxations of superlattices", "settings": "PAW at 520 eV. Each layer is relaxed in r²SCAN as a strained bulk crystal. Its band edges are those of a dielectric-dependent hybrid, which is PBE0 with its share of exact exchange set once to the inverse of the layer's electronic permittivity in r²SCAN. r²SCAN adds the shifts from a finer k-mesh and from spin–orbit coupling. The potentials at the atoms of an r²SCAN superlattice line up the two layers, whose middles are held while the interfaces relax, and the barriers are the mean of its two interfaces'."}, "check_against_measurements": {"summary": "The barrier for holes was compared with five measured junctions (Schafranek et al., 2011; Treske et al., 2015; Baniecki et al., 2017; Kim et al., 2019; Hoffmann et al., 2026), which are too few for a verdict. Two of the five are photoemission values that their authors think 0.3 and 0.4 eV too small, and two more junctions were left out since laboratories disagree. Its mean error was 0.58 eV in a value, more than the measured values' mean size of 0.34 eV, and 0.43 eV in a change between two junctions, which beats predicting no change (0.73 eV) only through one of the five. Two barriers calculated as 1.1 eV were measured as 0.16 and 0.30 eV, and one calculated as −0.54 eV as 0.15 eV. HSE06, which hadn't been chosen beforehand, did better on the same five, with 0.37 eV in a value and 0.16 eV in a change. The barrier for electrons did worse than predicting no change, with a mean error of 1.2 eV on six junctions, whose values were derived from valence offsets and gaps, or from tunnelling fits that their authors call underestimates (Kim et al., 2017 and 2019; Cho et al., 2021). Alloys and the gaps are unchecked.", "properties": {"barrier for holes": {"bar": "missed, with too few cases, an error in a change of 0.43 eV, against a bar of 0.35 and 0.73 for predicting no change, and an error in a value of 0.58 eV, against a bar of 0.17", "least_change_taken_as_resolved": "0.75 eV"}}, "failed": {"barrier for electrons": "an error in a change of 0.83 eV, against a bar of 0.13 and 0.27 for predicting no change"}}, "warnings": "An alloy is one small ordered cell, the interfaces are undoped, and the atoms don't vibrate. Whether a layer could be grown, or would relax its strain, separate or take another structure, is untested. Each bulk layer keeps a centre of inversion, so a ferroelectric is calculated unpolarised. The superlattice's free planes can polarise. In five junctions with a titanate, barring their moves in the plane changed the r²SCAN line-up by up to 0.05 eV. Relaxed in the DFT code's r²SCAN, eleven alloys' lattice constants lay from 0.1% below to 0.8% above the interpolated ones, so an alloy's strains can be out by that much. Two B cations in equal amounts are in rock-salt order, whose gap may be far from a random alloy's. The layers share an AO plane at one interface and a BO₂ plane at the other, and the barriers are the mean of the two. Those planes leave no charge even where the cations' valences differ, so any electron gas is left out.", "definitions": "The barrier for electrons is the second layer's conduction edge less the first's, and that for holes is the first's valence edge less the second's. Of the four methods, the last is the result, and the only one that the check against measurements speaks of. The substrate only sets the lattice in the plane. Strain is positive under tension, against a lattice that in an alloy is interpolated linearly between calculated ones.", "barriers_from_the_first_layer_into_the_second_eV": {"r²SCAN": {"electrons": 0.207, "holes": 0.093}, "HSE06": {"electrons": 0.268, "holes": 0.085}, "dielectric-dependent hybrid": {"electrons": 0.255, "holes": 0.059}, "that hybrid with spin–orbit coupling": {"electrons": 0.258, "holes": 0.057}}, "calculated_alignment": "between straddling and staggered, as one barrier is under 0.1 eV", "layers": [{"material": "LaAl₀.₇₅Sc₀.₂₅O₃", "is_an_ordered_model_of_an_alloy": true, "strains_along_the_cell_vectors_in_the_plane_percent": [1.7, 1.7], "principal_strains_in_the_plane_percent": [1.7, 1.7], "strain_along_the_growth_percent": -1.01, "mean_bonds_A": {"Al–O": 1.935, "Sc–O": 2.068}, "mean_B_O_B_angles_degrees": {"in the plane": 162.9, "across the plane": 161.9}, "electronic_permittivity_r2scan": 4.47, "share_of_exact_exchange": 0.224, "orbitals_of_the_edges_r2scan": {"valence": {"O 2p": 0.934, "La 5p": 0.009, "La 5d": 0.042, "La 4f": 0.011}, "conduction": {"O 2s": 0.039, "O 2p": 0.052, "La 5d": 0.674, "La 4f": 0.23}}, "gap_eV": {"r²SCAN": 4.54, "HSE06": 5.565, "dielectric-dependent hybrid": 6.081, "that hybrid with spin–orbit coupling": 6.084}, "structure_before_relaxing_A": {"symbols": ["O", "O", "O", "O", "O", "O", "O", "O", "O", "O", "O", "O", "Al", "Al", "Al", "Sc", "La", "La", "La", "La"], "cell": [[5.548, 0.0, 0.0], [0.0, 5.548, 0.0], [0.0, 0.0, 7.637143]], "positions": [[1.2483, 1.5257, -0.190917], [4.0223, 1.2483, 0.190917], [1.5257, 4.2997, -0.190917], [4.2997, 4.0223, 0.190917], [0.277417, 0.0, 1.909286], [2.496583, 2.774, 1.909286], [1.2483, 1.5257, 4.009488], [4.0223, 1.2483, 3.627654], [1.5257, 4.2997, 4.009488], [4.2997, 4.0223, 3.627654], [-0.277417, 0.0, 5.727857], [3.051417, 2.774, 5.727857], [0.0, 0.0, 0.0], [2.774, 2.774, 0.0], [0.0, 0.0, 3.818571], [2.774, 2.774, 3.818571], [2.774, 0.0, 1.909286], [0.0, 2.774, 1.909286], [2.774, 0.0, 5.727857], [0.0, 2.774, 5.727857]]}, "structure_after_relaxing_A": {"symbols": ["O", "O", "O", "O", "O", "O", "O", "O", "O", "O", "O", "O", "Al", "Al", "Al", "Sc", "La", "La", "La", "La"], "cell": [[5.548, 0.0, 0.0], [0.0, 5.548, 0.0], [0.00904, 0.052119, 7.636994]], "positions": [[1.43557, 1.388039, 7.403722], [4.212582, 1.425743, 0.18202], [1.344457, 4.174376, 7.454973], [4.121469, 4.21208, 0.233272], [0.306007, 0.075408, 1.881624], [2.478977, 2.756752, 1.804459], [1.108274, 1.574085, 4.036603], [4.010778, 1.131262, 3.630256], [1.546261, 4.468857, 4.006738], [4.448766, 4.026034, 3.60039], [5.251033, -0.023289, 5.75537], [3.078062, 2.843367, 5.832534], [-0.0, 0.0, 0.0], [2.774, 2.774, -0.0], [0.00452, 0.026059, 3.818497], [2.77852, 2.800059, 3.818497], [2.770306, -0.015537, 1.861423], [0.007467, 2.729213, 1.859417], [2.786734, 0.067656, 5.77557], [0.001573, 2.870906, 5.777576]]}}, {"material": "LaAl₀.₅Sc₀.₅O₃", "is_an_ordered_model_of_an_alloy": true, "strains_along_the_cell_vectors_in_the_plane_percent": [0.0, 0.0], "principal_strains_in_the_plane_percent": [0.0, 0.0], "strain_along_the_growth_percent": 0.07, "mean_bonds_A": {"Al–O": 1.919, "Sc–O": 2.08}, "mean_B_O_B_angles_degrees": {"in the plane": 158.4, "across the plane": 156.2}, "electronic_permittivity_r2scan": 4.55, "share_of_exact_exchange": 0.22, "orbitals_of_the_edges_r2scan": {"valence": {"O 2p": 0.953, "La 5p": 0.021, "La 5d": 0.021}, "conduction": {"O 2p": 0.031, "Sc 3d": 0.364, "La 5d": 0.08, "La 4f": 0.521}}, "gap_eV": {"r²SCAN": 4.839, "HSE06": 5.918, "dielectric-dependent hybrid": 6.395, "that hybrid with spin–orbit coupling": 6.399}, "structure_before_relaxing_A": {"symbols": ["O", "O", "O", "O", "O", "O", "O", "O", "O", "O", "O", "O", "Al", "Sc", "Sc", "Al", "La", "La", "La", "La"], "cell": [[5.548, 0.0, 0.0], [0.0, 5.548, 0.0], [0.0, 0.0, 7.846]], "positions": [[1.2483, 1.5257, -0.196151], [4.0223, 1.2483, 0.196151], [1.5257, 4.2997, -0.196151], [4.2997, 4.0223, 0.196151], [0.277398, 0.0, 1.9615], [2.496602, 2.774, 1.9615], [1.2483, 1.5257, 4.119151], [4.0223, 1.2483, 3.726849], [1.5257, 4.2997, 4.119151], [4.2997, 4.0223, 3.726849], [-0.277398, 0.0, 5.8845], [3.051398, 2.774, 5.8845], [0.0, 0.0, 0.0], [2.774, 2.774, 0.0], [0.0, 0.0, 3.923], [2.774, 2.774, 3.923], [2.774, 0.0, 1.9615], [0.0, 2.774, 1.9615], [2.774, 0.0, 5.8845], [0.0, 2.774, 5.8845]]}, "structure_after_relaxing_A": {"symbols": ["O", "O", "O", "O", "O", "O", "O", "O", "O", "O", "O", "O", "Al", "Sc", "Sc", "Al", "La", "La", "La", "La"], "cell": [[5.548, 0.0, 0.0], [0.0, 5.548, 0.0], [0.038639, 0.0, 7.851215]], "positions": [[1.213009, 1.486229, 7.542552], [4.079433, 1.183917, 0.306341], [1.507206, 4.364083, 7.544874], [4.373629, 4.061771, 0.308663], [0.416712, 0.065029, 1.880535], [2.376608, 2.839029, 2.045072], [1.324752, 1.590083, 4.231948], [3.96769, 1.287771, 3.616944], [1.618948, 4.260229, 4.234271], [4.261886, 3.957917, 3.619267], [5.169927, -0.065029, 5.97068], [3.210031, 2.708971, 5.806143], [0.0, -0.0, 0.0], [2.774, 2.774, -0.0], [0.019319, -0.0, 3.925608], [2.793319, 2.774, 3.925608], [2.818776, -0.12662, 1.969348], [-0.025457, 2.64738, 1.95626], [2.767863, 0.12662, 5.881867], [0.064095, 2.90062, 5.894955]]}}], "superlattice": {"thicknesses_A": {"LaAl₀.₅Sc₀.₅O₃": 21.6, "LaAl₀.₇₅Sc₀.₂₅O₃": 24.8}, "atoms_held": [1, 3, 6, 8, 11, 14, 17, 20, 23, 26, 29, 31, 34, 36, 39, 42, 45, 48, 51, 53, 56, 59, 63, 66, 70, 73, 76, 79, 82, 85, 89, 92, 95, 98, 102, 105, 108, 111, 115, 118], "structure_before_relaxing_A": {"symbols": ["O", "O", "O", "O", "O", "O", "O", "O", "O", "O", "O", "O", "O", "O", "O", "O", "O", "O", "O", "O", "O", "O", "O", "O", "O", "O", "O", "O", "O", "O", "O", "O", "O", "Al", "Al", "Al", "Sc", "Sc", "Sc", "Sc", "Sc", "Al", "Al", "Al", "La", "La", "La", "La", "La", "La", "La", "La", "La", "La", "La", "O", "O", "O", "O", "O", "O", "O", "O", "O", "O", "O", "O", "O", "O", "O", "O", "O", "O", "O", "O", "O", "O", "O", "O", "O", "O", "O", "O", "O", "O", "O", "O", "O", "O", "O", "O", "O", "O", "O", "Al", "Al", "Al", "Al", "Al", "Al", "Al", "Al", "Al", "Al", "Sc", "Sc", "Sc", "La", "La", "La", "La", "La", "La", "La", "La", "La", "La", "La", "La", "La"], "cell": [[5.548, 0.0, 0.0], [0.0, 5.548, 0.0], [0.135637, 0.169387, 46.411072]], "positions": [[1.310008, 1.655616, 46.102409], [1.213009, 1.486229, 7.542552], [1.251648, 1.486229, 15.393767], [4.118072, 1.183917, 8.157556], [4.156711, 1.183917, 16.008771], [1.604204, 4.53347, 46.104731], [1.507206, 4.364083, 7.544874], [1.545845, 4.364083, 15.396089], [4.412268, 4.061771, 8.159878], [4.450907, 4.061771, 16.011093], [0.416712, 0.065029, 1.880535], [0.455351, 0.065029, 9.73175], [0.49399, 0.065029, 17.582965], [2.376608, 2.839029, 2.045072], [2.415247, 2.839029, 9.896287], [2.453886, 2.839029, 17.747502], [1.324752, 1.590083, 4.231948], [1.363391, 1.590083, 12.083163], [1.40203, 1.590083, 19.934378], [3.96769, 1.287771, 3.616944], [4.006329, 1.287771, 11.468159], [4.044968, 1.287771, 19.319374], [1.618948, 4.260229, 4.234271], [1.657587, 4.260229, 12.085486], [1.696226, 4.260229, 19.936701], [4.261886, 3.957917, 3.619267], [4.300525, 3.957917, 11.470482], [4.339164, 3.957917, 19.321697], [5.169927, 5.482971, 5.97068], [5.208566, 5.482971, 13.821895], [3.210031, 2.708971, 5.806143], [3.24867, 2.708971, 13.657358], [3.287309, 2.708971, 21.508573], [0.0, 0.0, -0.0], [0.038639, 5.548, 7.851215], [0.077278, 5.548, 15.70243], [2.812639, 2.774, 7.851215], [2.851278, 2.774, 15.70243], [0.019319, 5.548, 3.925608], [0.057958, 5.548, 11.776823], [0.096597, 5.548, 19.628038], [2.793319, 2.774, 3.925608], [2.831958, 2.774, 11.776823], [2.870597, 2.774, 19.628038], [2.818776, 5.42138, 1.969348], [2.857415, 5.42138, 9.820563], [2.896054, 5.42138, 17.671778], [5.522543, 2.64738, 1.95626], [5.561182, 2.64738, 9.807475], [0.051821, 2.64738, 17.65869], [2.767863, 0.12662, 5.881867], [2.806502, 0.12662, 13.733082], [0.064095, 2.90062, 5.894955], [0.102734, 2.90062, 13.74617], [0.141373, 2.90062, 21.597385], [1.535047, 1.34895, 23.266818], [1.544087, 1.401069, 30.903812], [1.553127, 1.453188, 38.540806], [4.321099, 1.438773, 23.68211], [4.330139, 1.490892, 31.319104], [4.339179, 1.543011, 38.956098], [4.212582, 1.425743, 0.18202], [1.443934, 4.135287, 23.318069], [1.452974, 4.187406, 30.955063], [1.462014, 4.239525, 38.592057], [4.229986, 4.22511, 23.733362], [4.239026, 4.277229, 31.370356], [4.248066, 4.329348, 39.00735], [4.121469, 4.21208, 0.233272], [0.414524, 5.636438, 25.381714], [0.423564, 0.140557, 33.018708], [0.432604, 0.192676, 40.655702], [2.587494, 2.769782, 25.304549], [2.596534, 2.821901, 32.941543], [2.605574, 2.87402, 40.578537], [1.216791, 1.587115, 27.536693], [1.225831, 1.639234, 35.173687], [1.234871, 1.691353, 42.810681], [4.119295, 1.144292, 27.130346], [4.128335, 1.196411, 34.76734], [4.137375, 1.24853, 42.404334], [1.654778, 4.481887, 27.506828], [1.663818, 4.534006, 35.143822], [1.672858, 4.586125, 42.780816], [4.557283, 4.039064, 27.10048], [4.566323, 4.091183, 34.737474], [4.575363, 4.143302, 42.374468], [5.35051, 5.485622, 21.618466], [5.35955, 5.537741, 29.25546], [5.36859, 5.58986, 36.892454], [5.37763, 5.641979, 44.529448], [3.186579, 2.856397, 29.332624], [3.195619, 2.908516, 36.969618], [3.204659, 2.960635, 44.606612], [0.108517, 5.56103, 23.50009], [0.117557, 5.613149, 31.137084], [0.126597, 5.665268, 38.774078], [2.882517, 2.78703, 23.50009], [2.891557, 2.839149, 31.137084], [2.900597, 2.891268, 38.774078], [2.774, 2.774, 0.0], [0.113037, 5.587089, 27.318587], [0.122077, 5.639208, 34.955581], [0.131117, 5.691327, 42.592575], [2.887037, 2.813089, 27.318587], [2.896077, 2.865208, 34.955581], [2.905117, 2.917327, 42.592575], [2.878823, 5.545493, 25.361513], [2.887863, 5.597612, 32.998507], [2.896903, 5.649731, 40.635501], [0.115984, 2.742243, 25.359507], [0.125024, 2.794362, 32.996501], [0.134064, 2.846481, 40.633495], [2.886211, 5.576567, 21.638666], [2.895251, 5.628686, 29.27566], [2.904291, 5.680805, 36.912654], [2.913331, 0.184924, 44.549648], [0.11009, 2.883936, 29.277666], [0.11913, 2.936055, 36.91466], [5.67617, 2.988174, 44.551654]]}, "structure_after_relaxing_A": {"symbols": ["O", "O", "O", "O", "O", "O", "O", "O", "O", "O", "O", "O", "O", "O", "O", "O", "O", "O", "O", "O", "O", "O", "O", "O", "O", "O", "O", "O", "O", "O", "O", "O", "O", "Al", "Al", "Al", "Sc", "Sc", "Sc", "Sc", "Sc", "Al", "Al", "Al", "La", "La", "La", "La", "La", "La", "La", "La", "La", "La", "La", "O", "O", "O", "O", "O", "O", "O", "O", "O", "O", "O", "O", "O", "O", "O", "O", "O", "O", "O", "O", "O", "O", "O", "O", "O", "O", "O", "O", "O", "O", "O", "O", "O", "O", "O", "O", "O", "O", "O", "Al", "Al", "Al", "Al", "Al", "Al", "Al", "Al", "Al", "Al", "Sc", "Sc", "Sc", "La", "La", "La", "La", "La", "La", "La", "La", "La", "La", "La", "La", "La"], "cell": [[5.548, 0.0, 0.0], [0.0, 5.548, 0.0], [0.135637, 0.169387, 46.411072]], "positions": [[1.534896, 1.535681, 46.235901], [1.213009, 1.486229, 7.542552], [1.244495, 1.492985, 15.402163], [4.118072, 1.183917, 8.157556], [4.148905, 1.173464, 16.017103], [1.510607, 4.301234, 46.243611], [1.507206, 4.364083, 7.544874], [1.554229, 4.370971, 15.406399], [4.412268, 4.061771, 8.159878], [4.461025, 4.052196, 16.019969], [0.341345, 0.019096, 1.87267], [0.455351, 0.065029, 9.73175], [0.484533, 0.067288, 17.59234], [2.437232, 2.801161, 1.951718], [2.415247, 2.839029, 9.896287], [2.473043, 2.835483, 17.75954], [1.297589, 1.624376, 4.170762], [1.363391, 1.590083, 12.083163], [1.381146, 1.610927, 19.926021], [3.937553, 1.268535, 3.624871], [4.006329, 1.287771, 11.468159], [4.020198, 1.266571, 19.388935], [1.642022, 4.282244, 4.163735], [1.657587, 4.260229, 12.085486], [1.722451, 4.279038, 19.917793], [4.280857, 3.936381, 3.61935], [4.300525, 3.957917, 11.470482], [4.363818, 3.923807, 19.38022], [5.177631, 5.482784, 5.960845], [5.208566, 5.482971, 13.821895], [3.192579, 2.71066, 5.793459], [3.24867, 2.708971, 13.657358], [3.219338, 2.754721, 21.588983], [0.009438, -0.013655, 0.030558], [0.038639, 5.548, 7.851215], [0.075955, 5.546823, 15.707686], [2.812639, 2.774, 7.851215], [2.854456, 2.772261, 15.710176], [0.001813, 5.557281, 3.906447], [0.057958, 5.548, 11.776823], [0.110161, 5.536565, 19.6403], [2.802233, 2.776469, 3.88578], [2.831958, 2.774, 11.776823], [2.859053, 2.770571, 19.66236], [2.790316, 5.470839, 1.931392], [2.857415, 5.42138, 9.820563], [2.895121, 5.415821, 17.691621], [5.537965, 2.713961, 1.920339], [5.561182, 2.64738, 9.807475], [0.057908, 2.64071, 17.676936], [2.76425, 0.128503, 5.861894], [2.806502, 0.12662, 13.733082], [0.060847, 2.902346, 5.877912], [0.102734, 2.90062, 13.74617], [0.118421, 2.829336, 21.61938], [1.515494, 1.386596, 23.247789], [1.544087, 1.401069, 30.903812], [1.555162, 1.45196, 38.554001], [4.292248, 1.429166, 23.698623], [4.330139, 1.490892, 31.319104], [4.340941, 1.539313, 38.974822], [4.17107, 1.376865, 0.283304], [1.478554, 4.166685, 23.256719], [1.452974, 4.187406, 30.955063], [1.464887, 4.23756, 38.595811], [4.250925, 4.195672, 23.708764], [4.239026, 4.277229, 31.370356], [4.252382, 4.325563, 39.019873], [4.151754, 4.157593, 0.289253], [0.421646, 5.618104, 25.363842], [0.423564, 0.140557, 33.018708], [0.443877, 0.178009, 40.677502], [2.573049, 2.807204, 25.278498], [2.596534, 2.821901, 32.941543], [2.605116, 2.882892, 40.604085], [1.215784, 1.584811, 27.520918], [1.225831, 1.639234, 35.173687], [1.240662, 1.68311, 42.844489], [4.121551, 1.146923, 27.10367], [4.128335, 1.196411, 34.76734], [4.146473, 1.24751, 42.418559], [1.649632, 4.480128, 27.509709], [1.663818, 4.534006, 35.143822], [1.671453, 4.578137, 42.837759], [4.553829, 4.04223, 27.09121], [4.566323, 4.091183, 34.737474], [4.57758, 4.142496, 42.411598], [5.32055, 5.53461, 21.668874], [5.355376, 5.543723, 29.250374], [5.36859, 5.58986, 36.892454], [5.369067, 5.65538, 44.578076], [3.186588, 2.850853, 29.32453], [3.195619, 2.908516, 36.969618], [3.222316, 2.912036, 44.661336], [0.100563, 5.565545, 23.505541], [0.117557, 5.613149, 31.137084], [0.131148, 5.661537, 38.785291], [2.891911, 2.79778, 23.444344], [2.891557, 2.839149, 31.137084], [2.900167, 2.891247, 38.786962], [2.765908, 2.754024, 0.089627], [0.112175, 5.585403, 27.311366], [0.122077, 5.639208, 34.955581], [0.134511, 5.688186, 42.622329], [2.883259, 2.813505, 27.299087], [2.896077, 2.865208, 34.955581], [2.911801, 2.913056, 42.634834], [2.882823, 5.533931, 25.340573], [2.887863, 5.597612, 32.998507], [2.904176, 5.645224, 40.656845], [0.112694, 2.740611, 25.346727], [0.125024, 2.794362, 32.996501], [0.135031, 2.843596, 40.656616], [2.870596, 5.621423, 21.6083], [2.893368, 5.629993, 29.269642], [2.904291, 5.680805, 36.912654], [2.909536, 0.193136, 44.599574], [0.109919, 2.883816, 29.270941], [0.11913, 2.936055, 36.91466], [5.684874, 2.985249, 44.592253]]}}, "run_times": ["r²SCAN relaxation of a strained layer in the DFT code, 4 runs (20 atoms): 24 to 65 s each on 16 vCPUs (AMD EPYC).", "r²SCAN bands and permittivity of a strained layer in the DFT code, 2 runs (20 atoms): 53 to 141 s each on 16 vCPUs (AMD EPYC).", "r²SCAN, HSE06, dielectric-dependent hybrid and spin–orbit levels of a strained layer in the DFT code, 2 runs (20 atoms): 181 to 189 s each on 16 vCPUs (Intel Xeon).", "r²SCAN relaxation of the superlattice (120 atoms): 208 s on 16 vCPUs (Intel Xeon)."]}